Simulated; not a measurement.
{"formula": "CuAs2", "space_group": "P2_1/c", "property": "band gap", "method": {"name": "HSE06, without phonons or spin–orbit coupling, but for the values that name the coupling", "program": "dft", "known_error": "In our tests on 80 compounds of Cu or Ag, HSE06 missed the measured gap by 0.35 eV on average, and was usually too narrow."}, "notes": ["HSE06's band edges were sought on its k-mesh, at points where the ground state's bands lie at or near their edges, and where its own levels pointed to a narrower gap. So a place that symmetry doesn't fix is usually taken from those bands, and is only rough.", "Coordinates of k are in the reciprocal axes of the conventional cell."], "values": {"band_gap_eV": 1.08, "gap_type": "indirect", "valence_top_at": "Γ", "conduction_bottom_at": "near k = (0.36, 0.44, 0.29)", "least_direct_gap_eV": 1.21, "least_direct_gap_at": "near k = (0.02, 0, −0.24)", "band_gap_with_spin_orbit_eV": 1.08}, "structure": {"cell": {"a": 6.069, "b": 5.156, "c": 8.036, "beta": 112.06}, "sites": [["Cu", "4e", 0.1483, 0.0146, 0.431], ["As", "4e", 0.2237, 0.7162, 0.6983], ["As", "4e", 0.4013, 0.1325, 0.077]], "relaxed_in": "r²SCAN", "starting_structure": "a calculated one from the Alexandria database"}, "ground_state": {"method": "r²SCAN", "program": "dft", "energy_above_hull_meV_per_atom": 4, "band_gap_eV": 0.63, "magnetic_order": "none"}, "notes_on_the_results": {"notes": ["Spin–orbit coupling doesn't change the gap in r²SCAN on this structure, and so is taken not to change HSE06's."]}, "run_times": {"this_property": ["HSE06 single point with band energies (12 atoms, 80 k-points, bands at 13 k-points): 58 s on 16 vCPUs (AMD EPYC).", "r²SCAN+SOC single point with band energies (12 atoms, 72 k-points, with a search for the band edges over many further k-points): 21 s on 16 vCPUs (AMD EPYC).", "Together these used 21 vCPU-minutes.", "Of these, the runs added for a study of the band edges with spin–orbit coupling (methods run: r²SCAN+SOC) used 5.6 vCPU-minutes.", "A calculation may also rest on runs that weren't added for it."]}}